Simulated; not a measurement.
{"formula": "Li4CrO4", "space_group": "Cmcm", "property": "magnetic ordering temperature, exchange couplings and magnons", "method": {"name": "r²SCAN+U (U = 1 eV on Cr) fit to collinear orders' energies, with a classical Monte Carlo", "program": "The DFT code and UppASD 6.0.2", "known_error": "On oxides and fluorides with a U it was mostly too low, and came within a quarter of the measured ordering temperature for 7 of 9 in our first test but only 1 of 11 in a second, where it gave 0.1 to 2 times the measured one, and it was far too high for a ferromagnetic iodide."}, "notes": ["These values belong to the calculated collinear order, which may well not be the real one, and another order would have others.", "The couplings are from the energies of collinear orders, with the relaxed crystal held. 15 runs were made, in cells of up to 36 atoms. The k-meshes have 30 to 60 points.", "The model leaves out anisotropy, which can hold a collinear order against a small gain.", "The Curie–Weiss temperature is much rougher than an ordering temperature, and can have the wrong sign where couplings compete.", "A coupling's neighbours are the number of such pairs that an atom of its first site has, on average.", "With the same couplings, quantum spins S would have mean-field and Curie–Weiss temperatures (S + 1)/S times as large as these classical ones.", "With a U the couplings and magnons may still be too strong. Classical spins order too low, which can hide that in the temperature.", "The remaining notes are on the crystal's structure and ground state.", "In our tests on oxides, the gap in r²SCAN with a U missed measured ones by 0.5 eV on average, and was about as often too wide as too narrow.", "r²SCAN+U can choose the wrong magnetic order, or give one to a crystal that really has none."], "caution": "Some of these results are doubtful; see the notes after them.", "values": {"curie_temperature_K": null, "mean_field_temperature_K": null, "curie_weiss_temperature_K": 0.41, "model_keeps_the_order": false, "magnon_bandwidth_meV": null, "mean_spins_with_what_they_induce_μB": {"Cr": 2.0}, "chief_couplings": [{"pair": "Cr–Cr", "distance_Å": 3.83, "neighbours": 2, "J_meV": -0.2}, {"pair": "Cr–Cr", "distance_Å": 5.11, "neighbours": 4, "J_meV": 0.08}, {"pair": "Cr–Cr", "distance_Å": 5.35, "neighbours": 4, "J_meV": -0.01}, {"pair": "Cr–Cr", "distance_Å": 5.82, "neighbours": 2, "J_meV": 0.15}, {"pair": "Cr–Cr", "distance_Å": 6.06, "neighbours": 2, "J_meV": -0.03}]}, "structure": {"cell": {"a": 7.798, "b": 7.312, "c": 6.056}, "sites": [["Li", "8e", 0.1605, 0, 0], ["Li", "8g", 0.1476, 0.2733, 0.25], ["Cr", "4c", 0, 0.6603, 0.25], ["O", "8f", 0, 0.2039, 0.505], ["O", "8g", 0.1968, 0.5373, 0.25]], "relaxed_in": "r²SCAN+U (U = 1 eV on Cr)", "starting_structure": "a calculated one from the Materials Project"}, "ground_state": {"method": "r²SCAN+U", "program": "dft", "energy_above_hull_meV_per_atom": 17, "magnetic_order": "ferromagnetic", "kind_of_order_is_decided_in_this_method": false}, "notes_on_the_results": {"notes": ["They are fitted to E = −Σ J e·e over pairs of unit vectors, so a positive J favours parallel spins. There are 6 couplings, out to 7.3 Å, which take in those of longer bonds. Of the couplings, 1 is too small to tell from none, and taken as none. The fit misses the energies by 0.00 meV per spin, where those energies span 0.69 meV per spin. One of the orders lies 0.26 meV per spin below the calculated order.", "All of one atom's couplings add up to: Cr +0.11 meV.", "Cooled in UppASD, the model ends in a spiral with a period of about 5.5 Å, 0.30 meV per spin below this order. That gain is 85.1% of the cooled state's energy. In that state the Cr–Cr pairs at 3.83 Å that are parallel in this order have a mean cosine of −0.95, and the Cr–Cr pairs at 5.11 Å that are parallel in this order have a mean cosine of +0.43.", "In a classical Monte Carlo (UppASD) the cooled state orders at 1.5 K, against 2.7 K in mean field. Since that state isn't the collinear order that was calculated, neither of its temperatures is given as a value.", "The remaining notes are on the crystal's structure and ground state.", "The magnetic order is undecided, since the lowest states are too close to rank with confidence.", "The gap depends on the order: in r²SCAN+U and on the same k-points, another state, with opposed spins and no net moment, has a gap that is 0.36 eV wider."]}, "run_times": {"this_property": ["r²SCAN+U single point, 5 runs (spin-polarised): from 32 s (18 atoms, 60 k-points) to 53 s (36 atoms, 30 k-points) on 4 vCPUs (Intel Xeon), summing to 3.4 min.", "r²SCAN+U single point, 10 runs (36 atoms, spin-polarised): from 6 s to 22 s (both of those: 36 k-points) on 16 vCPUs (Intel Xeon), summing to 2.2 min.", "UppASD, classical Heisenberg Monte Carlo temperature scan with the model's ground state (2 spins and 14 couplings per cell, supercells of some thousands of spins): 18 s on 16 vCPUs (AMD EPYC).", "Together these used 54 vCPU-minutes."]}}